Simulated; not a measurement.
{"formula": "La4Sb3S", "space_group": "P2/c", "property": "plasma frequency and Fermi velocity", "method": {"name": "r²SCAN+rVV10", "program": "The DFT code and BoltzTraP2 26.3.1", "known_error": "In our tests on 28 metals, its plasma frequencies missed the measured ones by 13% in the median and were mostly too high, most of all in the magnets Fe and FeSn, at 1.7 and 2.6 times the measured."}, "notes": ["BoltzTraP2 interpolated the bands from 923 irreducible k-points. The sums over the Fermi surface are at 300 K, without spin–orbit coupling. The plasma frequency is Drude's, unscreened. All electrons are taken to have one mean free path λ, which isn't calculated. Correlations that make electrons heavier are left out."], "structure": {"cell": {"a": 7.802, "b": 9.027, "c": 7.811, "beta": 109.43}, "sites": [["La", "4g", 0.2542, 0.131, 0.0064], ["La", "4g", 0.2607, 0.381, 0.4985], ["Sb", "2e", 0, 0.1265, 0.25], ["Sb", "2e", 0, 0.6236, 0.25], ["Sb", "2f", 0.5, 0.8731, 0.25], ["S", "2f", 0.5, 0.3782, 0.25]], "relaxed_in": "r²SCAN+rVV10", "starting_structure": "a calculated one from the Alexandria database"}, "values": {"plasma_frequency_eV": 3.03, "rms_fermi_velocity_1e5_m_per_s": 6.29, "resistivity_times_mean_free_path_1e-16_ohm_m2": 34.0, "lowest_plasma_frequency_eV": 2.93, "highest_plasma_frequency_eV": 3.19, "resistivity_times_mean_free_path_along_best_axis_1e-16_ohm_m2": 31.5, "resistivity_times_mean_free_path_along_worst_axis_1e-16_ohm_m2": 35.6}, "ground_state": {"method": "r²SCAN+rVV10", "program": "dft", "energy_above_hull_meV_per_atom": 29, "magnetic_order": "none"}, "notes_on_the_results": {"notes": ["The plasma frequency is 3.19 eV at 2° from [101], 2.97 along b and 2.93 at 2° from [10−1], with a root mean square of 3.03. On their own k-mesh, these sums have 0.29 states per eV and atom at the Fermi level.", "The resistivity times λ is 31.5 × 10⁻¹⁶ Ω m² at 5° from [101], 35.1 at 5° from [10−1] and 35.6 along b, with a harmonic mean of 34.0."]}, "run_times": {"this_property": ["r²SCAN+rVV10 single point with band energies, 7 runs (16 atoms, 90 k-points): from 24 s (bands at 50 k-points) to 1.9 min (bands at 923 k-points) on 16 vCPUs (AMD EPYC), summing to 6.8 min.", "BoltzTraP2, band interpolation and Boltzmann transport, 4 runs (16 atoms, 4 bands): from 2 s (50 irreducible k-points) to 4 s (923 irreducible k-points) on 4 vCPUs, summing to 11 s.", "Together these used 1.8 vCPU-hours."]}}